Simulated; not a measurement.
{"material": "amorphous Mg₀.₈P₀.₂O₁.₃ on InAs", "family": "amorphous insulators on silicon, germanium and other cubic channels", "design": {"channel": "InAs", "host": "Mg", "guest": "P", "share": 0.2, "nitrogen": 0}, "what": "one periodic stack of amorphous Mg₀.₈P₀.₂O₁.₃ and InAs(001), with two interfaces", "formula": "In48Mg64As40O116P16", "method": "A stack is periodic, with two abrupt interfaces on InAs(001), and has no native oxide, interlayer, hydrogen or fixed charge. Both of the channel's faces end in In. The insulator has just enough extra anions to take the electrons of the faces' cut bonds. The insulator was melted and quenched between the faces by the learned potential PET-MAD, with every mass set to 25 u, under restraints that keep the channel whole, its back bonds free of anions, the anions apart and the film unpolarised. Then r²SCAN relaxed it for up to about eight steps at one k-point, with the channel's inner planes held, and lined up the two sides by the potentials at their atoms. The insulator's edges are medians over 6 cells of the glass alone, which PET-MAD quenched and r²SCAN relaxed. They are from PBE0 with 1/ε∞ of exact exchange, in one snapshot of PET-MAD's zero-point and 300 K vibrations. The channel's edges are HSE06's at r²SCAN's lattice, with the valence edge raised as spin–orbit coupling raises r²SCAN's. The code is our DFT code, but for the channel's lattice and spin–orbit shift and the glass's ε∞, which are VASP's.", "check_against_measurements": {"summary": "This method failed its check, against internal photoemission from one group on 12 channels and photoemission from seven groups on silicon. Between channels, a change in the insulator's conduction edge over the channel's valence edge was 0.68 eV off (root mean square), where 0.5 was allowed and predicting no change gives 0.70. A change of insulator was 0.69 eV off for electrons, against 0.64, and 0.87 for holes, against 0.92. Without silica, both were about twice as far off as predicting no change. Against internal photoemission, the conduction edges of insulators other than silica lay 0.5 eV too low on silicon, on average, and 0.5 eV too high on germanium. Barriers for holes were 0.7 eV too high on average, and Al₂O₃'s and HfO₂'s on silicon 0.9 to 2.3 eV too high. Nine of the alloy channels weren't compared, SiGe among them. The channel's gap, which the barrier for electrons subtracts, is unchecked, as are the density, the permittivity and the bonds.", "properties": {}}, "caveats": ["The potential feels no long-range field, and it sets where the ions near the interface end up, and so the interface's dipole. Melting eight pairs again in r²SCAN moved their mean barriers by up to 0.7 eV, and the standard errors leave that out.", "A stack has a gap if r²SCAN gives it over 0.3 eV at its one k-point. The others are averaged in, and the mean is unsound if they are the majority.", "By our own rule, a cell is partly crystallised if its cations' strongest Bragg peak is over half a perfect crystal's. Glassy ones have 0.15 to 0.4 of it, and some lie between.", "The hybrid's gaps of these glasses can miss those of real films by about 2 eV either way. Silica's is 9.9 eV against a measured 8.9 (Afanas'ev and Stesmans, 2000)."], "this_stack": {"electron_barrier_ev": 3.636, "hole_barrier_ev": 3.001, "r2scan_gap_at_one_k_point_ev": 1.269}, "mean_of_all_stacks": {"electron_barrier_ev": 3.631, "hole_barrier_ev": 3.005, "percent_with_a_gap": 100.0}, "partly_crystallised": false, "strongest_bragg_peak_of_the_cations": 0.235, "mean_atom_of_the_channel_faces": {"bonds_to_insulator_anions": 2.188, "bonds_to_insulator_cations": 0.625, "bonds_along_the_face": 0.0, "share_with_under_four_bonds": 0.0}, "largest_force_left_ev_angstrom": 0.069, "quench_ps": 14.7, "structure_from_learned_potential": {"lattice_angstrom": [[12.219, 0.0, 0.0], [0.0, 12.219, 0.0], [0.0, 0.0, 33.377]], "sites_fractional": [["In", 0.0237, 0.0277, 0.4529], ["In", 0.2381, 0.2559, 0.4495], ["In", 0.0149, 0.5111, 0.4601], ["In", 0.2413, 0.7285, 0.46], ["In", 0.5134, 0.0237, 0.4506], ["In", 0.7241, 0.2504, 0.4714], ["In", 0.5244, 0.5294, 0.4368], ["In", 0.7289, 0.7345, 0.4608], ["As", 0.1193, 0.3865, 0.4076], ["As", 0.3727, 0.1334, 0.4084], ["As", 0.1318, 0.8738, 0.4154], ["As", 0.3657, 0.6358, 0.405], ["As", 0.64, 0.3697, 0.4101], ["As", 0.8669, 0.1368, 0.4165], ["As", 0.6356, 0.8822, 0.4121], ["As", 0.8746, 0.6262, 0.4159], ["In", 0.9953, 0.248, 0.3664], ["In", 0.2508, 0.9992, 0.3653], ["In", 0.9992, 0.7506, 0.3678], ["In", 0.2492, 0.5005, 0.3627], ["In", 0.5041, 0.2544, 0.3646], ["In", 0.758, 0.007, 0.3665], ["In", 0.5075, 0.7609, 0.3655], ["In", 0.7591, 0.5039, 0.3654], ["As", 0.125, 0.125, 0.3203], ["As", 0.375, 0.375, 0.3203], ["As", 0.125, 0.625, 0.3203], ["As", 0.375, 0.875, 0.3203], ["As", 0.625, 0.125, 0.3203], ["As", 0.875, 0.375, 0.3203], ["As", 0.625, 0.625, 0.3203], ["As", 0.875, 0.875, 0.3203], ["In", 0.0, 0.0, 0.2746], ["In", 0.25, 0.25, 0.2746], ["In", 0.0, 0.5, 0.2746], ["In", 0.25, 0.75, 0.2746], ["In", 0.5, 0.0, 0.2746], ["In", 0.75, 0.25, 0.2746], ["In", 0.5, 0.5, 0.2746], ["In", 0.75, 0.75, 0.2746], ["As", 0.125, 0.375, 0.2288], ["As", 0.375, 0.125, 0.2288], ["As", 0.125, 0.875, 0.2288], ["As", 0.375, 0.625, 0.2288], ["As", 0.625, 0.375, 0.2288], ["As", 0.875, 0.125, 0.2288], ["As", 0.625, 0.875, 0.2288], ["As", 0.875, 0.625, 0.2288], ["In", 0.0, 0.25, 0.183], ["In", 0.25, 0.0, 0.183], ["In", 0.0, 0.75, 0.183], ["In", 0.25, 0.5, 0.183], ["In", 0.5, 0.25, 0.183], ["In", 0.75, 0.0, 0.183], ["In", 0.5, 0.75, 0.183], ["In", 0.75, 0.5, 0.183], ["As", 0.125, 0.125, 0.1373], ["As", 0.375, 0.375, 0.1373], ["As", 0.125, 0.625, 0.1373], ["As", 0.375, 0.875, 0.1373], ["As", 0.625, 0.125, 0.1373], ["As", 0.875, 0.375, 0.1373], ["As", 0.625, 0.625, 0.1373], ["As", 0.875, 0.875, 0.1373], ["In", 0.0051, 0.9951, 0.0947], ["In", 0.2557, 0.248, 0.0915], ["In", 0.0022, 0.5002, 0.0902], ["In", 0.2492, 0.7499, 0.0908], ["In", 0.4981, 0.004, 0.0901], ["In", 0.7405, 0.2596, 0.0935], ["In", 0.5038, 0.5049, 0.0896], ["In", 0.7431, 0.7502, 0.0885], ["As", 0.1326, 0.372, 0.0447], ["As", 0.3786, 0.1316, 0.0421], ["As", 0.1362, 0.8913, 0.0461], ["As", 0.3753, 0.6323, 0.0412], ["As", 0.6434, 0.3936, 0.0433], ["As", 0.8638, 0.1166, 0.0571], ["As", 0.612, 0.8778, 0.0398], ["As", 0.8769, 0.6253, 0.042], ["In", 1.0, 0.2237, 0.0139], ["In", 0.2307, 0.0299, 0.9927], ["In", 0.9887, 0.7831, 0.0067], ["In", 0.2782, 0.4768, 0.9984], ["In", 0.5115, 0.2683, 0.0021], ["In", 0.76, 0.0014, 0.0037], ["In", 0.4415, 0.802, 0.9942], ["In", 0.8075, 0.4735, 0.9899], ["O", 0.9737, 0.2107, 0.7294], ["P", 0.6423, 0.57, 0.6473], ["Mg", 0.5005, 0.7673, 0.8749], ["P", 0.1397, 0.9407, 0.867], ["Mg", 0.8449, 0.7254, 0.7642], ["O", 0.9897, 0.4198, 0.8682], ["O", 0.2641, 0.777, 0.6991], ["O", 0.1425, 0.32, 0.9237], ["O", 0.6204, 0.6538, 0.8887], ["O", 0.0291, 0.9448, 0.5875], ["Mg", 0.367, 0.4356, 0.8353], ["O", 0.2383, 0.8746, 0.6346], ["O", 0.7587, 0.093, 0.9512], ["P", 0.2426, 0.2189, 0.8115], ["O", 0.8593, 0.712, 0.8945], ["P", 0.3197, 0.8579, 0.6691], ["Mg", 0.3602, 0.2874, 0.7371], ["Mg", 0.3013, 0.2766, 0.9307], ["O", 0.583, 0.5387, 0.9465], ["O", 0.0642, 0.1093, 0.6444], ["O", 0.518, 0.378, 0.5548], ["Mg", 0.1555, 0.4207, 0.8759], ["Mg", 0.5361, 0.8191, 0.6143], ["Mg", 0.9618, 0.8924, 0.7165], ["O", 0.1571, 0.2611, 0.8416], ["O", 0.1003, 0.8213, 0.857], ["Mg", 0.9933, 0.2603, 0.8568], ["O", 0.036, 0.655, 0.5666], ["O", 0.6591, 0.0354, 0.8689], ["Mg", 0.8607, 0.3905, 0.547], ["Mg", 0.1271, 0.3885, 0.5382], ["O", 0.7281, 0.2318, 0.8806], ["O", 0.2907, 0.1158, 0.6069], ["O", 0.6128, 0.2772, 0.9512], ["O", 0.5349, 0.5624, 0.6728], ["Mg", 0.1323, 0.7052, 0.6672], ["O", 0.0567, 0.0948, 0.9778], ["P", 0.4127, 0.0864, 0.6007], ["O", 0.7322, 0.35, 0.8188], ["Mg", 0.034, 0.0956, 0.7854], ["O", 0.6585, 0.2142, 0.6031], ["Mg", 0.6361, 0.2845, 0.728], ["O", 0.4668, 0.1289, 0.9109], ["Mg", 0.4986, 0.5139, 0.7318], ["Mg", 0.7463, 0.7097, 0.8461], ["Mg", 0.9164, 0.5623, 0.8931], ["Mg", 0.9228, 0.5003, 0.8113], ["Mg", 0.3313, 0.7767, 0.754], ["Mg", 0.7821, 0.4962, 0.7181], ["O", 0.9445, 0.1896, 0.9082], ["O", 0.9186, 0.1504, 0.823], ["O", 0.5971, 0.569, 0.5457], ["O", 0.7982, 0.834, 0.5846], ["Mg", 0.683, 0.7029, 0.5611], ["O", 0.0758, 0.9852, 0.7446], ["O", 0.3852, 0.3461, 0.8852], ["O", 0.62, 0.6497, 0.8025], ["O", 0.4509, 0.9788, 0.5043], ["Mg", 0.9869, 0.373, 0.9314], ["Mg", 0.8078, 0.8202, 0.9303], ["Mg", 0.5575, 0.0705, 0.5334], ["O", 0.8294, 0.236, 0.5197], ["O", 0.6058, 0.1389, 0.4836], ["O", 0.4706, 0.1253, 0.6402], ["O", 0.732, 0.1745, 0.757], ["Mg", 0.6194, 0.1304, 0.9201], ["O", 0.9896, 0.3986, 0.5062], ["O", 0.6849, 0.4092, 0.5105], ["O", 0.7461, 0.5923, 0.6732], ["Mg", 0.8258, 0.1508, 0.7095], ["O", 0.8612, 0.0071, 0.6904], ["P", 0.0927, 0.6664, 0.765], ["Mg", 0.956, 0.9848, 0.6419], ["Mg", 0.7889, 0.17, 0.5728], ["O", 0.0057, 0.8203, 0.666], ["Mg", 0.1654, 0.6526, 0.8443], ["O", 0.0853, 0.7206, 0.9602], ["Mg", 0.4482, 0.0825, 0.6975], ["P", 0.5979, 0.6594, 0.9351], ["O", 0.3601, 0.4378, 0.7138], ["O", 0.4722, 0.5137, 0.8001], ["O", 0.7187, 0.2391, 0.6798], ["O", 0.9459, 0.3583, 0.7796], ["O", 0.0876, 0.9934, 0.9036], ["O", 0.0174, 0.7652, 0.7568], ["P", 0.1005, 0.6087, 0.9403], ["Mg", 0.3632, 0.9776, 0.8237], ["Mg", 0.2328, 0.036, 0.7353], ["O", 0.116, 0.1579, 0.4765], ["Mg", 0.4389, 0.2086, 0.8636], ["O", 0.6633, 0.9311, 0.6287], ["Mg", 0.9219, 0.7636, 0.5453], ["Mg", 0.5216, 0.2963, 0.6032], ["Mg", 0.8302, 0.0841, 0.8701], ["O", 0.0482, 0.8463, 0.5221], ["O", 0.472, 0.9321, 0.8695], ["P", 0.9805, 0.3394, 0.7354], ["P", 0.9792, 0.5648, 0.5933], ["O", 0.185, 0.1615, 0.7766], ["O", 0.3142, 0.3136, 0.7953], ["O", 0.6423, 0.4411, 0.7412], ["P", 0.5861, 0.9533, 0.8477], ["O", 0.9848, 0.0378, 0.5196], ["Mg", 0.5994, 0.088, 0.7605], ["O", 0.6872, 0.9996, 0.5569], ["O", 0.3506, 0.9188, 0.9664], ["O", 0.8497, 0.7938, 0.8141], ["O", 0.6035, 0.0223, 0.7036], ["O", 0.5747, 0.6663, 0.4681], ["O", 0.6879, 0.7213, 0.9566], ["O", 0.8138, 0.7967, 0.7129], ["O", 0.7903, 0.7253, 0.5165], ["Mg", 0.2054, 0.1579, 0.5312], ["O", 0.547, 0.9938, 0.8059], ["O", 0.8323, 0.566, 0.7656], ["O", 0.215, 0.5612, 0.9489], ["O", 0.6061, 0.3972, 0.8748], ["O", 0.3228, 0.7313, 0.5169], ["Mg", 0.7054, 0.5104, 0.8913], ["O", 0.8135, 0.4552, 0.928], ["O", 0.3359, 0.9669, 0.6926], ["O", 0.1343, 0.6134, 0.4842], ["Mg", 0.1333, 0.882, 0.7854], ["O", 0.0852, 0.6178, 0.8945], ["O", 0.2452, 0.5211, 0.8471], ["Mg", 0.9297, 0.8253, 0.8612], ["O", 0.0909, 0.2399, 0.5573], ["O", 0.6565, 0.4576, 0.6269], ["P", 0.6572, 0.301, 0.8512], ["O", 0.4572, 0.671, 0.755], ["O", 0.3892, 0.3671, 0.9703], ["O", 0.1007, 0.3646, 0.7271], ["P", 0.4954, 0.6386, 0.7981], ["O", 0.6348, 0.8388, 0.8489], ["O", 0.4295, 0.8127, 0.656], ["Mg", 0.2036, 0.45, 0.6142], ["O", 0.246, 0.4902, 0.5568], ["P", 0.0603, 0.9565, 0.5432], ["O", 0.0505, 0.4606, 0.5908], ["O", 0.2652, 0.9402, 0.8716], ["Mg", 0.7905, 0.2547, 0.9398], ["Mg", 0.5076, 0.3899, 0.9252], ["Mg", 0.3886, 0.4978, 0.6583], ["Mg", 0.9404, 0.0191, 0.9391], ["Mg", 0.3641, 0.4001, 0.5357], ["O", 0.1541, 0.3194, 0.6455], ["Mg", 0.1671, 0.0103, 0.6142], ["O", 0.8301, 0.0332, 0.6058], ["O", 0.4326, 0.9666, 0.5908], ["O", 0.8962, 0.322, 0.9794], ["O", 0.8765, 0.2931, 0.5972], ["Mg", 0.4845, 0.6698, 0.5175], ["O", 0.1156, 0.6072, 0.7257], ["O", 0.8665, 0.5409, 0.575], ["Mg", 0.1069, 0.1582, 0.9257], ["O", 0.0509, 0.5969, 0.8], ["O", 0.6324, 0.6704, 0.6193], ["O", 0.4895, 0.7288, 0.9361], ["O", 0.3243, 0.137, 0.8311], ["O", 0.9011, 0.3925, 0.7064], ["O", 0.2939, 0.9234, 0.7755], ["Mg", 0.7021, 0.5072, 0.7953], ["O", 0.2342, 0.5618, 0.6542], ["Mg", 0.9886, 0.2158, 0.5124], ["O", 0.1984, 0.7197, 0.7836], ["Mg", 0.0321, 0.2551, 0.6112], ["Mg", 0.3636, 0.0115, 0.9171], ["O", 0.2585, 0.1221, 0.9405], ["O", 0.5311, 0.7801, 0.557], ["O", 0.9742, 0.6094, 0.6364], ["O", 0.1074, 0.0004, 0.8279], ["O", 0.4302, 0.7079, 0.8278], ["Mg", 0.2967, 0.2474, 0.6465], ["O", 0.8674, 0.9429, 0.8945], ["O", 0.3839, 0.366, 0.624], ["O", 0.5681, 0.2339, 0.8314], ["O", 0.4961, 0.2002, 0.7355], ["Mg", 0.4029, 0.8697, 0.5402], ["Mg", 0.6428, 0.1155, 0.6513], ["O", 0.2782, 0.1793, 0.7013], ["Mg", 0.8274, 0.2448, 0.7924], ["O", 0.4791, 0.4773, 0.4969], ["P", 0.7454, 0.9467, 0.5926], ["Mg", 0.189, 0.6346, 0.5393], ["Mg", 0.7526, 0.3246, 0.6324], ["O", 0.2711, 0.296, 0.509], ["O", 0.8814, 0.8928, 0.9769], ["O", 0.7967, 0.5484, 0.8458], ["O", 0.1803, 0.0003, 0.5447], ["Mg", 0.1156, 0.2102, 0.6888], ["O", 0.4567, 0.1607, 0.5675], ["Mg", 0.7254, 0.9201, 0.6942], ["Mg", 0.1991, 0.478, 0.7041], ["O", 0.0093, 0.5278, 0.9528], ["P", 0.5791, 0.4572, 0.5273], ["Mg", 0.8778, 0.7145, 0.667]]}, "structure_after_r2scan": {"lattice_angstrom": [[12.219, 0.0, 0.0], [0.0, 12.219, 0.0], [0.0, 0.0, 33.377]], "sites_fractional": [["In", 0.0212, 0.0174, 0.4531], ["In", 0.2356, 0.2487, 0.452], ["In", 0.0115, 0.5021, 0.4618], ["In", 0.2369, 0.7192, 0.4628], ["In", 0.5114, 0.0149, 0.4524], ["In", 0.7205, 0.2425, 0.4742], ["In", 0.5175, 0.5177, 0.4391], ["In", 0.725, 0.7234, 0.4628], ["As", 0.1197, 0.3811, 0.409], ["As", 0.3726, 0.1291, 0.4101], ["As", 0.1323, 0.8665, 0.4162], ["As", 0.3639, 0.6312, 0.4068], ["As", 0.6381, 0.3632, 0.4109], ["As", 0.866, 0.1329, 0.4178], ["As", 0.6349, 0.875, 0.4137], ["As", 0.8733, 0.6204, 0.417], ["In", 0.9936, 0.2457, 0.3673], ["In", 0.2491, 0.9971, 0.3664], ["In", 0.9969, 0.747, 0.3686], ["In", 0.2473, 0.498, 0.3636], ["In", 0.5015, 0.2518, 0.3652], ["In", 0.7547, 0.0035, 0.3676], ["In", 0.5046, 0.7572, 0.3668], ["In", 0.7551, 0.5003, 0.3664], ["As", 0.125, 0.125, 0.3203], ["As", 0.375, 0.375, 0.3203], ["As", 0.125, 0.625, 0.3203], ["As", 0.375, 0.875, 0.3203], ["As", 0.625, 0.125, 0.3203], ["As", 0.875, 0.375, 0.3203], ["As", 0.625, 0.625, 0.3203], ["As", 0.875, 0.875, 0.3203], ["In", 0.0, 0.0, 0.2746], ["In", 0.25, 0.25, 0.2746], ["In", 0.0, 0.5, 0.2746], ["In", 0.25, 0.75, 0.2746], ["In", 0.5, 0.0, 0.2746], ["In", 0.75, 0.25, 0.2746], ["In", 0.5, 0.5, 0.2746], ["In", 0.75, 0.75, 0.2746], ["As", 0.125, 0.375, 0.2288], ["As", 0.375, 0.125, 0.2288], ["As", 0.125, 0.875, 0.2288], ["As", 0.375, 0.625, 0.2288], ["As", 0.625, 0.375, 0.2288], ["As", 0.875, 0.125, 0.2288], ["As", 0.625, 0.875, 0.2288], ["As", 0.875, 0.625, 0.2288], ["In", 0.0, 0.25, 0.183], ["In", 0.25, 0.0, 0.183], ["In", 0.0, 0.75, 0.183], ["In", 0.25, 0.5, 0.183], ["In", 0.5, 0.25, 0.183], ["In", 0.75, 0.0, 0.183], ["In", 0.5, 0.75, 0.183], ["In", 0.75, 0.5, 0.183], ["As", 0.125, 0.125, 0.1373], ["As", 0.375, 0.375, 0.1373], ["As", 0.125, 0.625, 0.1373], ["As", 0.375, 0.875, 0.1373], ["As", 0.625, 0.125, 0.1373], ["As", 0.875, 0.375, 0.1373], ["As", 0.625, 0.625, 0.1373], ["As", 0.875, 0.875, 0.1373], ["In", 0.0046, 0.9951, 0.0943], ["In", 0.2547, 0.2474, 0.0913], ["In", 0.002, 0.4994, 0.0902], ["In", 0.2498, 0.7479, 0.0906], ["In", 0.4969, 0.0033, 0.0898], ["In", 0.7384, 0.2612, 0.0928], ["In", 0.5046, 0.503, 0.0891], ["In", 0.7409, 0.7502, 0.0885], ["As", 0.1261, 0.366, 0.0448], ["As", 0.3734, 0.1268, 0.0419], ["As", 0.1331, 0.8865, 0.0459], ["As", 0.3726, 0.6264, 0.0413], ["As", 0.6426, 0.3938, 0.0421], ["As", 0.8584, 0.1122, 0.0576], ["As", 0.6063, 0.8719, 0.0399], ["As", 0.8722, 0.6216, 0.0432], ["In", 0.9941, 0.2163, 0.0132], ["In", 0.2237, 0.0242, 0.9923], ["In", 0.983, 0.7783, 0.0078], ["In", 0.2724, 0.4696, 0.9996], ["In", 0.5057, 0.2652, 0.0034], ["In", 0.7554, 0.9943, 0.0045], ["In", 0.435, 0.7944, 0.9943], ["In", 0.8158, 0.4712, 0.9892], ["O", 0.9645, 0.1893, 0.7303], ["P", 0.6346, 0.5478, 0.6485], ["Mg", 0.4901, 0.7533, 0.8756], ["P", 0.1281, 0.9209, 0.8688], ["Mg", 0.8344, 0.7061, 0.7652], ["O", 0.9761, 0.4033, 0.8677], ["O", 0.2529, 0.7568, 0.7005], ["O", 0.132, 0.3108, 0.9247], ["O", 0.6097, 0.641, 0.8898], ["O", 0.02, 0.9263, 0.5865], ["Mg", 0.3533, 0.4201, 0.8359], ["O", 0.2273, 0.8493, 0.6351], ["O", 0.7477, 0.0834, 0.9522], ["P", 0.2305, 0.2, 0.813], ["O", 0.8469, 0.6995, 0.8949], ["P", 0.3092, 0.8349, 0.6697], ["Mg", 0.3504, 0.2656, 0.7385], ["Mg", 0.29, 0.2691, 0.9318], ["O", 0.5715, 0.5272, 0.9476], ["O", 0.058, 0.0851, 0.6454], ["O", 0.515, 0.3579, 0.5544], ["Mg", 0.1405, 0.4072, 0.8758], ["Mg", 0.5297, 0.796, 0.6162], ["Mg", 0.9508, 0.8732, 0.7172], ["O", 0.1452, 0.2427, 0.8431], ["O", 0.088, 0.8003, 0.8629], ["Mg", 0.9807, 0.244, 0.8562], ["O", 0.032, 0.6419, 0.5695], ["O", 0.6479, 0.0213, 0.8698], ["Mg", 0.8773, 0.3741, 0.5537], ["Mg", 0.1261, 0.372, 0.5385], ["O", 0.7179, 0.2183, 0.8822], ["O", 0.2814, 0.0957, 0.6077], ["O", 0.6021, 0.2671, 0.9518], ["O", 0.5269, 0.5394, 0.6738], ["Mg", 0.1209, 0.6858, 0.6679], ["O", 0.0499, 0.0863, 0.978], ["P", 0.4036, 0.0671, 0.6015], ["O", 0.7246, 0.3335, 0.82], ["Mg", 0.0218, 0.0745, 0.7863], ["O", 0.6523, 0.1914, 0.6029], ["Mg", 0.6246, 0.2637, 0.729], ["O", 0.4583, 0.1147, 0.9117], ["Mg", 0.4896, 0.4938, 0.7328], ["Mg", 0.734, 0.6962, 0.8465], ["Mg", 0.9037, 0.5505, 0.8913], ["Mg", 0.9115, 0.4799, 0.8119], ["Mg", 0.3209, 0.7579, 0.7552], ["Mg", 0.7724, 0.4743, 0.7198], ["O", 0.9366, 0.1772, 0.9087], ["O", 0.907, 0.1317, 0.8237], ["O", 0.594, 0.5496, 0.5479], ["O", 0.7938, 0.8129, 0.5878], ["Mg", 0.6809, 0.682, 0.5629], ["O", 0.0655, 0.9664, 0.7448], ["O", 0.3754, 0.3329, 0.8861], ["O", 0.6087, 0.6329, 0.8033], ["O", 0.4498, 0.965, 0.5057], ["Mg", 0.9744, 0.358, 0.9302], ["Mg", 0.7994, 0.808, 0.9316], ["Mg", 0.5561, 0.0562, 0.5355], ["O", 0.8275, 0.2279, 0.5226], ["O", 0.6051, 0.127, 0.4861], ["O", 0.4616, 0.1068, 0.641], ["O", 0.7217, 0.1545, 0.7578], ["Mg", 0.6094, 0.1179, 0.9209], ["O", 0.9898, 0.386, 0.507], ["O", 0.6691, 0.3967, 0.5057], ["O", 0.7382, 0.5691, 0.6745], ["Mg", 0.8151, 0.1302, 0.7102], ["O", 0.8498, 0.9868, 0.6909], ["P", 0.0814, 0.6484, 0.7674], ["Mg", 0.947, 0.9628, 0.6427], ["Mg", 0.7868, 0.1532, 0.5741], ["O", 0.9949, 0.8027, 0.6665], ["Mg", 0.152, 0.6382, 0.8474], ["O", 0.066, 0.7084, 0.9596], ["Mg", 0.4385, 0.0614, 0.698], ["P", 0.5877, 0.6474, 0.9361], ["O", 0.3527, 0.4154, 0.7146], ["O", 0.4611, 0.4964, 0.8016], ["O", 0.7061, 0.217, 0.6806], ["O", 0.9375, 0.3371, 0.7807], ["O", 0.0793, 0.9808, 0.9046], ["O", 0.0066, 0.7465, 0.7577], ["P", 0.0858, 0.5935, 0.9431], ["Mg", 0.3518, 0.9605, 0.8242], ["Mg", 0.2228, 0.0158, 0.7353], ["O", 0.1146, 0.1464, 0.4771], ["Mg", 0.4283, 0.1947, 0.8648], ["O", 0.6558, 0.9112, 0.6298], ["Mg", 0.9179, 0.7504, 0.5472], ["Mg", 0.5161, 0.2752, 0.6028], ["Mg", 0.818, 0.0702, 0.8711], ["O", 0.0424, 0.8304, 0.5209], ["O", 0.4609, 0.9179, 0.8706], ["P", 0.9716, 0.3178, 0.7365], ["P", 0.9731, 0.552, 0.5954], ["O", 0.1734, 0.1408, 0.7784], ["O", 0.3013, 0.2952, 0.7965], ["O", 0.6322, 0.4203, 0.7428], ["P", 0.5747, 0.9394, 0.8488], ["O", 0.9791, 0.0226, 0.5188], ["Mg", 0.5903, 0.0656, 0.7604], ["O", 0.6807, 0.9732, 0.5573], ["O", 0.3425, 0.9105, 0.9674], ["O", 0.8366, 0.78, 0.8143], ["O", 0.5933, 0.0002, 0.7042], ["O", 0.5725, 0.6535, 0.47], ["O", 0.6779, 0.709, 0.9576], ["O", 0.804, 0.7754, 0.7136], ["O", 0.7872, 0.7101, 0.5182], ["Mg", 0.1994, 0.1427, 0.5328], ["O", 0.5352, 0.9784, 0.8069], ["O", 0.822, 0.5465, 0.7666], ["O", 0.2032, 0.5555, 0.9522], ["O", 0.5976, 0.3847, 0.8756], ["O", 0.3194, 0.7175, 0.5192], ["Mg", 0.6949, 0.4985, 0.8923], ["O", 0.8067, 0.4466, 0.9279], ["O", 0.3259, 0.9454, 0.6921], ["O", 0.1329, 0.601, 0.4862], ["Mg", 0.124, 0.8638, 0.7846], ["O", 0.0703, 0.5926, 0.8971], ["O", 0.232, 0.5062, 0.8478], ["Mg", 0.9167, 0.8132, 0.8615], ["O", 0.082, 0.2248, 0.5579], ["O", 0.6488, 0.4359, 0.6278], ["P", 0.6478, 0.2873, 0.8524], ["O", 0.446, 0.6522, 0.756], ["O", 0.3804, 0.3587, 0.9714], ["O", 0.0914, 0.344, 0.7277], ["P", 0.4842, 0.6211, 0.7992], ["O", 0.6239, 0.8251, 0.85], ["O", 0.4183, 0.7878, 0.6566], ["Mg", 0.1873, 0.4321, 0.6167], ["O", 0.2375, 0.4756, 0.5605], ["P", 0.0535, 0.9403, 0.5424], ["O", 0.0376, 0.4438, 0.5909], ["O", 0.2537, 0.922, 0.8721], ["Mg", 0.7748, 0.2464, 0.9419], ["Mg", 0.4971, 0.3794, 0.9254], ["Mg", 0.3792, 0.4752, 0.6588], ["Mg", 0.9338, 0.0091, 0.939], ["Mg", 0.3576, 0.3844, 0.5422], ["O", 0.1457, 0.2968, 0.6459], ["Mg", 0.1595, 0.9865, 0.6147], ["O", 0.8221, 0.0139, 0.6065], ["O", 0.4242, 0.9473, 0.5924], ["O", 0.8863, 0.3117, 0.9796], ["O", 0.8726, 0.2721, 0.6015], ["Mg", 0.4802, 0.6516, 0.5193], ["O", 0.1065, 0.5865, 0.7289], ["O", 0.8589, 0.5315, 0.5778], ["Mg", 0.0989, 0.1477, 0.9247], ["O", 0.0376, 0.5818, 0.8028], ["O", 0.6257, 0.6494, 0.6211], ["O", 0.48, 0.7181, 0.937], ["O", 0.3126, 0.1198, 0.8333], ["O", 0.8907, 0.3707, 0.7079], ["O", 0.2839, 0.9057, 0.7758], ["Mg", 0.691, 0.4902, 0.7965], ["O", 0.2243, 0.5404, 0.6567], ["Mg", 0.9844, 0.2035, 0.5113], ["O", 0.1867, 0.7037, 0.7858], ["Mg", 0.0269, 0.2277, 0.6125], ["Mg", 0.3539, 0.9988, 0.9169], ["O", 0.2503, 0.113, 0.9399], ["O", 0.5279, 0.7605, 0.5589], ["O", 0.972, 0.5919, 0.6391], ["O", 0.0916, 0.9736, 0.8286], ["O", 0.4198, 0.6913, 0.8289], ["Mg", 0.2893, 0.2277, 0.647], ["O", 0.8573, 0.9305, 0.8957], ["O", 0.3766, 0.3454, 0.6227], ["O", 0.5579, 0.2209, 0.8331], ["O", 0.4855, 0.1785, 0.7366], ["Mg", 0.4039, 0.8532, 0.5411], ["Mg", 0.6338, 0.0923, 0.6516], ["O", 0.2693, 0.158, 0.7023], ["Mg", 0.8157, 0.2258, 0.793], ["O", 0.4656, 0.4713, 0.4999], ["P", 0.7386, 0.9256, 0.5938], ["Mg", 0.186, 0.6198, 0.5415], ["Mg", 0.7438, 0.3027, 0.634], ["O", 0.2647, 0.2842, 0.5124], ["O", 0.8737, 0.8844, 0.9779], ["O", 0.7855, 0.5346, 0.8463], ["O", 0.1728, 0.9846, 0.5448], ["Mg", 0.1073, 0.1887, 0.6896], ["O", 0.4474, 0.1416, 0.5683], ["Mg", 0.7151, 0.8981, 0.6947], ["Mg", 0.1922, 0.4602, 0.7074], ["O", 0.9996, 0.5105, 0.9582], ["P", 0.5701, 0.442, 0.5273], ["Mg", 0.8674, 0.6955, 0.6677]]}, "definitions": "The barrier for holes is the channel's valence edge less the insulator's, and that for electrons is the insulator's conduction edge less the channel's. By our own rule, the glass's valence edge passes over one filled level for every 20 anions, which in oxides usually puts it 0.2 to 0.7 eV under the highest, and with nitrogen can put it further. Its conduction edge passes over up to as many empty levels that are spread over fewer than ten atoms.", "run_times": ["r²SCAN and HSE06 on the channel's crystal in our DFT code (8 atoms): 52 s on 16 vCPUs (AMD EPYC).", "melt, quench and vibrations of the glass with PET-MAD, 6 runs (115 atoms): 2,788 to 2,899 s each on 4 vCPUs (AMD EPYC).", "r²SCAN relaxation of the glass in our DFT code, 6 runs (115 atoms): 151 to 711 s each on 16 vCPUs (AMD EPYC, Intel Xeon).", "levels of the glass in our DFT code, once with HSE06 and twice with dielectric-dependent PBE0, 6 runs (115 atoms): 219 to 520 s each on 16 vCPUs (AMD EPYC, Intel Xeon).", "melt and quench of the insulator on the channel with PET-MAD, 10 runs (284 atoms): 658 to 1,553 s each on 16 vCPUs (AMD EPYC, Intel Xeon).", "r²SCAN relaxation of the stack in our DFT code, 10 runs (284 atoms): 300 to 1,364 s each on 16 vCPUs (AMD EPYC, Intel Xeon)."]}